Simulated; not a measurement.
{"formula": "Mg4PtAu3", "space_group": "P4/mmm", "property": "Bader charges", "method": {"name": "r²SCAN, with Bader's analysis of the density", "program": "our DFT code", "known_error": "In our tests on over 100 crystals, our DFT code's and VASP's mean charges of an element differed by 0.01 e in the median, and by about 0.3 e at most, in perchlorates, where our DFT code's match a calculation with all the electrons."}, "notes": ["Sites are numbered by element in the order of the structure's list, and are given only where an element's atoms differ by 0.05 e or more.", "A Bader charge is not an oxidation state: in a salt it's usually smaller, and in an alloy it also counts how the atoms share the space.", "Our own script averages the atoms' charges, and gives any maximum of the density on a bond between two like atoms of a non-metal or metalloid to those atoms.", "Electrons between the atoms, as in an electride, count as an atom's unless the density has a maximum there.", "The values leave out spin–orbit coupling."], "values": {"mean_charges_e": {"Mg": 1.62, "Pt": -1.83, "Au": -1.56}, "charges_of_unlike_sites_e": {"Au1": -1.6, "Au2": -1.53}, "mean_basin_volumes_Å3": {"Mg": 5.5, "Pt": 27.8, "Au": 28.7}}, "structure": {"cell": {"a": 3.236, "c": 12.974}, "sites": [["Mg", "2g", 0, 0, 0.1158], ["Mg", "2g", 0, 0, 0.3718], ["Pt", "1c", 0.5, 0.5, 0], ["Au", "1d", 0.5, 0.5, 0.5], ["Au", "2h", 0.5, 0.5, 0.2436]], "relaxed_in": "r²SCAN", "starting_structure": "a calculated one from the Alexandria database"}, "ground_state": {"method": "r²SCAN", "program": "our DFT code", "energy_above_hull_meV_per_atom": 7, "magnetic_order": "none"}, "run_times": {"this_property": ["Our DFT code, r²SCAN single point with Bader charges (8 atoms, 676 k-points): 15 s on 4 vCPUs (AMD EPYC)."]}}